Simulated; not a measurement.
{"formula": "Ba2YTaO6", "space_group": "Fm-3m", "property": "cell", "units": {"volume": "Å³ per atom", "a": "Å"}, "notes": ["A calculated cell leaves out zero-point and thermal expansion, unless its method names them.", "The starting structure is a calculated one from the Materials Project, with 10 atoms in the primitive cell.", "A method without structure_from relaxed the crystal itself. Its time sums all of its runs on this crystal, with any search of magnetic orders. A method with structure_from starts from that ground state, whose runs its time leaves out, and so does one with relaxed_again_from, which then relaxes the crystal by its own method. Runs on elements and free atoms, which many crystals share, are mostly left out too. Machines differ, so like runs' times can differ severalfold. K-points are counted before symmetry."], "calculated": {"the local density approximation": [{"method": "LDA", "program": "dft", "values": {"volume": 14.51, "a": 8.341}, "vCPU_hours": 0.041, "longest_run": "LDA relaxation (10 atoms, 4×4×4 k-mesh, 4 steps): 6 s on 4 vCPUs (Intel Xeon)"}], "GGAs": [{"method": "BLYP", "program": "dft", "values": {"volume": 15.89, "a": 8.598}, "vCPU_hours": 0.044, "longest_run": "BLYP relaxation (10 atoms, 4×4×4 k-mesh, 5 steps): 7 s on 4 vCPUs (Intel Xeon)"}, {"method": "PBE", "program": "dft", "values": {"volume": 15.41, "a": 8.511}, "vCPU_hours": 0.042, "longest_run": "PBE relaxation (10 atoms, 4×4×4 k-mesh, 5 steps): 7 s on 4 vCPUs (Intel Xeon)"}, {"method": "PBEsol", "program": "dft", "values": {"volume": 14.88, "a": 8.412}, "vCPU_hours": 0.043, "longest_run": "PBEsol relaxation (10 atoms, 4×4×4 k-mesh, 5 steps): 7 s on 4 vCPUs (Intel Xeon)"}, {"method": "revPBE", "program": "dft", "values": {"volume": 15.7, "a": 8.564}, "vCPU_hours": 0.043, "longest_run": "revPBE relaxation (10 atoms, 4×4×4 k-mesh, 5 steps): 7 s on 4 vCPUs (Intel Xeon)"}, {"method": "RPBE", "program": "dft", "values": {"volume": 15.82, "a": 8.584}, "vCPU_hours": 0.043, "longest_run": "RPBE relaxation (10 atoms, 4×4×4 k-mesh, 5 steps): 7 s on 4 vCPUs (Intel Xeon)"}], "GGAs with dispersion forces": [{"method": "PBE+D3", "program": "dft", "values": {"volume": 15.14, "a": 8.46}, "vCPU_hours": 0.043, "longest_run": "PBE+D3 relaxation (10 atoms, 4×4×4 k-mesh, 4 steps): 7 s on 4 vCPUs (Intel Xeon)"}, {"method": "revPBE+D3", "program": "dft", "values": {"volume": 15.19, "a": 8.469}, "vCPU_hours": 0.047, "longest_run": "revPBE+D3 single point (10 atoms, 7×7×7 k-mesh): 7 s on 4 vCPUs (Intel Xeon)"}], "meta-GGAs": [{"method": "r²SCAN", "program": "dft", "values": {"volume": 15.13, "a": 8.458}, "vCPU_hours": 0.066, "longest_run": "r²SCAN relaxation (10 atoms, 4×4×4 k-mesh, 4 steps): 11 s on 4 vCPUs (Intel Xeon)"}, {"method": "r²SCAN+D3", "program": "dft", "values": {"volume": 15.01, "a": 8.436}, "vCPU_hours": 0.05, "longest_run": "r²SCAN+D3 single point (10 atoms, 4×4×4 k-mesh, spin-polarised): 7 s on 4 vCPUs (Intel Xeon)"}, {"method": "r²SCAN+D4", "program": "dft", "values": {"volume": 15.05, "a": 8.444}, "vCPU_hours": 0.046, "longest_run": "r²SCAN+D4 relaxation (10 atoms, 4×4×4 k-mesh, 5 steps): 8 s on 4 vCPUs (Intel Xeon)"}, {"method": "r²SCAN+rVV10", "program": "dft", "values": {"volume": 14.99, "a": 8.433}, "vCPU_hours": 0.054, "longest_run": "r²SCAN+rVV10 relaxation (10 atoms, 4×4×4 k-mesh, 5 steps): 8 s on 4 vCPUs (Intel Xeon)"}], "hybrid functionals": [{"method": "B3LYP", "program": "dft", "values": {"volume": 15.48, "a": 8.523}, "vCPU_hours": 0.15, "longest_run": "B3LYP relaxation (10 atoms, 3×3×3 k-mesh, 6 steps): 15 s on 16 vCPUs (AMD EPYC)"}, {"method": "HSE06", "program": "dft", "values": {"volume": 15.04, "a": 8.443}, "vCPU_hours": 0.16, "longest_run": "HSE06 relaxation (10 atoms, 3×3×3 k-mesh, 4 steps): 12 s on 16 vCPUs (AMD EPYC)"}, {"method": "HSE06+D3", "program": "dft", "values": {"volume": 14.68, "a": 8.374}, "vCPU_hours": 0.12, "longest_run": "HSE06+D3 relaxation (10 atoms, 3×3×3 k-mesh, 5 steps): 11 s on 16 vCPUs (AMD EPYC)"}, {"method": "HSEsol", "program": "dft", "values": {"volume": 14.7, "a": 8.378}, "vCPU_hours": 0.39, "longest_run": "HSEsol relaxation (10 atoms, 3×3×3 k-mesh, 5 steps): 65 s on 16 vCPUs (AMD EPYC)"}, {"method": "PBE0", "program": "dft", "values": {"volume": 15.04, "a": 8.442}, "vCPU_hours": 0.16, "longest_run": "PBE0 relaxation (10 atoms, 3×3×3 k-mesh, 4 steps): 15 s on 16 vCPUs (AMD EPYC)"}, {"method": "r²SCAN0", "program": "dft", "values": {"volume": 14.92, "a": 8.419}, "vCPU_hours": 0.15, "longest_run": "r²SCAN0 relaxation (10 atoms, 3×3×3 k-mesh, 5 steps): 13 s on 16 vCPUs (AMD EPYC)"}, {"method": "r²SCANh", "program": "dft", "values": {"volume": 15.04, "a": 8.442}, "vCPU_hours": 0.14, "longest_run": "r²SCAN relaxation (10 atoms, 4×4×4 k-mesh, 4 steps): 11 s on 4 vCPUs (Intel Xeon)"}]}}